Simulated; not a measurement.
{"formula": "MgSnN2", "space_group": "Pna2_1", "property": "point defect", "of": {"defect": "Li on Mg's site"}, "method": {"name": "r²SCAN supercell at one k-point, searched from several starting structures in PBEsol, corrected for its size, and set against HSE06's band edges", "program": "VASP 6.6.1, with our DFT code for the band edges and the permittivity, and pydefect 0.10.1 for the correction", "known_error": "Twenty-four acceptors' levels were 0.26 eV from measured ones on average, and mostly too deep, and localised holes were up to 0.8 eV too deep; formation energies were 0.5 eV off for Schottky and Frenkel pairs, nearly all in halides, and a like calculation of neutral oxygen vacancies was 0.8 eV off."}, "notes": ["Charges from +1 to −1 were calculated, in a supercell of 64 atoms whose images lie 10.6 Å apart. There, at one mean-value k-point, away from Γ, VASP relaxed eleven defect structures with PBEsol, and then, with r²SCAN, the best at each charge that the defect held. A relaxation stops, often at its first step in the second functional, once it is predicted to gain under 4 meV more in the first or 8 meV in the second, and that gain is counted. One that runs out of steps may have up to 50 meV left. The size correction (after Kumagai and Oba) uses a static permittivity of 8.8 to 10.4 by axis.", "Only the nearest neighbours are listed, so longer bonds may be left out.", "The remaining notes are on the crystal's structure and ground state.", "The gap in r²SCAN is typically 20 to 30% too narrow, by our tests."], "caution": "Some of these results are doubtful; see the notes after them.", "values": {"host_band_gap_eV": 2.27, "stable_charges": [0, -1], "further_charges_may_be_stable": true, "transition_levels": [{"charges": "0/-1", "above_valence_band_eV": 0.74, "below_conduction_band_eV": 1.53, "kind": "hole localised at the defect"}], "formation_energy_with_fermi_level_at_valence_band_top_eV": {"+1": 3.23, "0": 2.46, "-1": 3.19}, "formation_energy_with_fermi_level_in_mid_gap_eV": 2.06, "growth_for_these_energies": {"chemical_potentials_from_elements_at_0_K_eV": {"Li": -0.68, "Mg": -1.3}, "in_equilibrium_with": ["elemental Sn", "solid Mg₃N₂ from the Materials Project", "solid LiMgN from the Materials Project"]}, "unpaired_electrons": {"0": 1, "-1": 0}, "capture_of_a_carrier": {"charge_before": 0, "captures": "electron", "zero_phonon_line_eV": 1.53, "relaxation_energy_eV": 0.54, "mean_phonon_energy_meV": 48, "huang_rhys_factor": 11.1, "classical_barrier_to_nonradiative_capture_eV": 0.46, "emission_peak_if_radiative_eV": 1.0, "emission_width_at_300_K_eV": 0.44}}, "structure": {"cell": {"a": 5.913, "b": 6.878, "c": 5.477}, "sites": [["Mg", "4a", 0.0831, 0.1246, 0], ["Sn", "4a", 0.0834, 0.6257, 0.0029], ["N", "4a", 0.0788, 0.6221, 0.382], ["N", "4a", 0.0852, 0.1276, 0.3843]], "relaxed_in": "r²SCAN", "starting_structure": "a calculated one from the Materials Project"}, "ground_state": {"method": "r²SCAN", "program": "our DFT code", "energy_above_hull_meV_per_atom": 0, "magnetic_order": "none"}, "notes_on_the_results": {"notes": ["Aligned by the mean electrostatic potential, HSE06's valence-band top lies 0.54 eV below r²SCAN's, and its conduction-band bottom 0.13 eV above r²SCAN's, whose gap is 1.59 eV with the supercell's settings. These values leave out spin–orbit coupling, which hardly changes the ground state's gap. Unless it is said below, a deep level stays put while those edges move, so its depth changes by that edge's shift.", "At the level (0/−1) the hole is localised on a single N (one with 1 Li, 1 Mg and 2 Sn neighbours). Its energy is taken from the orbital that it empties, in the distorted cell with that orbital filled, since r²SCAN would spread it out, and moves with the valence-band top from r²SCAN to HSE06. It isn't known whether the defect can turn positive, since no starting structure put a second hole into the first one's distortion.", "At a charge of −1, it has 4 N at 2.10 to 2.14 Å, where Mg had 4 N at 2.10 Å. At a charge of 0 the defect has the localised hole. 60% of its orbital is on one N, with 9% on another N nearby. The first N's 2 bonds to Sn, of 2.05 Å, lengthen by 0.04 Å, its bond to Mg, of 2.07 Å, lengthens by 0.03 Å, and its bond to Li, of 2.10 Å, lengthens by 0.38 Å. The N moves 0.22 Å relative to those neighbours.", "By these energies the crystal can't form from N₂ at 1000 K and 1 bar (−1.03 eV for N), so the growth that needs the least of that gas is taken, whether or not it is the best.", "At a charge of 0 the defect can capture an electron from the conduction-band bottom, which frees 1.53 eV. The atoms then move, by 1.9 amu^½ Å in mass-weighted distance, and give 0.54 eV to phonons, so the emission peaks at 1.00 eV. Of that relaxation, 0.14 eV is the correction for the cell's size, mostly for the ions' polarisation beyond it. The motion and its forces are only those within the cell. By the forces that set off that motion, the phonons' mean energy is 48 meV, and so the Huang–Rhys factor is 11. That makes the band 0.38 eV wide at half its height in the cold, and 0.44 eV at 300 K. The two states' parabolas cross 0.46 eV up, which is the classical barrier to capture without light. Any error in HSE06's gap passes into these energies. Stiff modes rule the phonons' mean energy, so the Huang–Rhys factor is a lower bound. In our tests in GaN, this method's emission peaks were 0.15 to 0.9 eV too low."]}, "run_times": {"this_property": ["Our DFT code, r²SCAN single point (16 atoms, 48 k-points): 25 s on 4 vCPUs (AMD EPYC 7R43).", "Our DFT code, HSE06 single point (16 atoms, 54 k-points): 64 s on 16 vCPUs (Intel Xeon).", "Our DFT code, r²SCAN single point with band energies (16 atoms, 108 k-points, bands at 4 k-points): 27 s on 4 vCPUs (Intel Xeon Platinum 8488C).", "Our DFT code, r²SCAN DFPT Γ-point phonons, permittivity and Born charges with their ground state (16 atoms, 72 k-points, 294-point k-mesh for the density and further k-points of its own for the field's response): 64 s on 16 vCPUs (AMD EPYC).", "pydefect, finite-size charge corrections, 16 runs: 2 to 5 s each on 4 vCPUs (AMD EPYC), summing to 39 s.", "Its runs, timed or not, include those on the perfect crystal, and any on an element, but not those behind its hull of competing phases."]}}